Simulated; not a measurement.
{"formula": "La2Cu2In3", "space_group": "C2/m", "property": "optical response and colour of a metal", "method": {"name": "r²SCAN", "program": "dft", "known_error": "In our tests on 21 metals, its reflectance near 633 nm missed the measured one by 4 percentage points in the median, but by 19 to 28 in copper, TiN and AuAl₂, and in an earlier test by 38 in VN."}, "notes": ["The spectrum is that of independent particles, without local fields or spin–orbit coupling. The free electrons' damping isn't calculated, but taken as 0.1 eV. The transitions between bands are smeared by 0.1 eV, and their lifetimes, which would smooth peaks and dips, are left out.", "A reflectance is a flat surface's at normal incidence, and the colour is that of its mirror reflection in daylight. They and ε are means over polarisations. The film is free-standing and has that mean ε, and the sunlight is AM1.5G. The sphere is far smaller than the wavelength, and a value for a range is a mean over photon energy.", "r²SCAN puts the filled d bands of Cu too high, so any transitions from them begin too low, in a true metal by some tenths of an eV. r²SCAN misplaces the f levels of La, so the transitions from or to them are unreliable.", "The lowest plasmon is taken as the first energy at which ε₁ rises through zero with an ε₂ under 2, or under 5 if that zero is sharp. The strongest peak of energy loss can lie far higher. Over 8 eV ε₁ often grazes zero, so the plasmon can be many eV wide, and another zero could have counted. Its energy hasn't been tested against measurement."], "values": {"unscreened_plasma_energy_of_free_electrons_eV": 3.13, "least_unscreened_plasma_energy_over_polarisations_eV": 2.87, "polarisation_of_plasmon_and_onset": "in the direction in which the crystal conducts best", "lowest_plasmon_eV": 11.77, "interband_onset_eV": null, "reflectance_percent": {"450 nm": 54, "550 nm": 58, "633 nm": 60, "650 nm": 60}, "permittivity_at_633_nm": {"ε1": -6.3, "ε2": 21}, "interband_ε2": {"0.5 eV": 69, "0.75 eV": 59, "1 eV": 46, "1.25 eV": 34, "1.5 eV": 31, "2 eV": 21, "3 eV": 11, "5 eV": 6.8}, "plasmonic_quality_−ε1/ε2_at_633_nm": 0.3, "colour_CIELAB": {"L*": 81, "a*": 1, "b*": 4, "C*": 4}, "sunlight_absorbed_by_an_opaque_piece_percent": 39, "daylight_through_a_10_nm_film_percent": 24, "width_of_hyperbolic_range_eV": 0.0, "absorption_of_a_small_sphere_in_water_um2_per_um3": {"400 to 700 nm": 17, "700 to 1350 nm": 4.6}, "mean_interband_ε2_from_800_to_2500_nm": 46}, "structure": {"cell": {"a": 11.069, "b": 4.428, "c": 7.726, "beta": 118.65}, "sites": [["La", "4i", 0.3669, 0, 0.2175], ["Cu", "4i", 0.3515, 0, 0.8053], ["In", "2a", 0, 0, 0], ["In", "4i", 0.141, 0, 0.4446]], "relaxed_in": "r²SCAN", "starting_structure": "a calculated one from the Alexandria database"}, "ground_state": {"method": "r²SCAN", "program": "dft", "energy_above_hull_meV_per_atom": 87, "magnetic_order": "none"}, "notes_on_the_results": {"notes": ["The free electrons' plasma energy is 3.13 eV (3.3 at 53° from a, 3.2 along b and 2.9 at 24° from c). The plasmon is given for light polarised in the direction in which the crystal conducts best. That polarisation's ε₁ first rises through zero at 0.81 eV, but with an ε₂ of 54 that is too damped to count as a plasmon. The lowest zero that is sharp, or has little loss, is the plasmon at 11.77 eV.", "For light polarised in the direction in which the crystal conducts best, the ε₂ of the transitions between bands is already over 1 at 0.3 eV, the lowest energy that is looked at, so no onset is given. A clear window, in which it stays under 1 just above the plasmon, is looked for only where the plasmon lies under 5 eV.", "At 633 nm, by axis, ε is −13 + 27i nearly perpendicular to the ab plane, −5.6 + 20i at 6° from a and −0.88 + 17i along b. Depending on the polarisation, the reflectance runs from 52 to 68%, a contrast of 16 points.", "The absorption of a small sphere of it in water has no strong, clear peak between 0.5 and 5 eV, but rises to 78 μm² per μm³ by 5 eV. The sphere's plasmon needs ε₁ near −3.5 and a small ε₂.", "From 0.38 eV to 1.00 eV, ε₁ is negative for one polarisation and positive for another, and that is the widest of several such stretches. But to count as hyperbolic it has to be larger in size than ε₂ in both, and no such range is 0.05 eV wide. Within that stretch it comes nearest at 0.56 eV, where ε is −17 + 71i perpendicular to the bc plane and 16 + 70i along c."]}, "run_times": {"this_property": ["r²SCAN single point with independent-particle optics (7 atoms, 400 k-points, 200-point k-mesh for the optics, 122 bands, k·p interpolation between the k-points): 97 s on 4 vCPUs (AMD EPYC)."]}}